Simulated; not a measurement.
{"formula": "Bi2S3", "space_group": "C2/m", "property": "lattice thermal conductivity", "of": {"temperature_K": 300}, "method": {"name": "the phonons' Boltzmann equation by relaxation times, with three-phonon and isotope scattering, and wave-like tunnelling between branches, on forces from r²SCAN+rVV10", "program": "The DFT code and phono3py 4.13, with our own scripts for the force constants", "known_error": "In our tests near 300 K, some in PBEsol, crystals that were too anharmonic for this method or had imaginary modes came out at 0.3 to 4 times the measured value."}, "notes": ["An element's sites are numbered in the order in which the structure lists them.", "Wavevectors q are in the reciprocal axes of the conventional cell.", "The vibrations are calculated without spin–orbit coupling, which can shift them with such heavy atoms.", "The remaining notes are on the crystal's structure and ground state.", "The ground state's two gaps alone don't show whether spin–orbit coupling has inverted the bands.", "Without spin–orbit coupling, the gap in r²SCAN+rVV10 of a compound of Pb, Bi or Po can be far wider than the real one, as it is in PbTe and Bi₂Te₃.", "With spin–orbit coupling a gap in r²SCAN+rVV10 is usually too narrow, unless the bands are inverted, so it needn't be nearer the real one than the gap without."], "caution": "Some of these results are doubtful; see the notes after them.", "structure": {"cell": {"a": 17.387, "b": 4.026, "c": 11.217, "beta": 95.25}, "sites": [["Bi", "4i", 0.1507, 0, 0.467], ["Bi", "4i", 0.1637, 0, 0.0784], ["Bi", "4i", 0.4804, 0, 0.202], ["S", "2a", 0, 0, 0], ["S", "4i", 0.0321, 0, 0.6459], ["S", "4i", 0.2947, 0, 0.3913], ["S", "4i", 0.3234, 0, 0.0865], ["S", "4i", 0.3633, 0, 0.7447]], "relaxed_in": "r²SCAN+rVV10", "starting_structure": "a calculated one from the Alexandria database"}, "values": {"conductivity_W_per_m_K": null}, "ground_state": {"method": "r²SCAN+rVV10", "program": "dft", "energy_above_hull_meV_per_atom": 32, "magnetic_order": "none"}, "notes_on_the_results": {"notes": ["The conductivity isn't settled, since the fitted force constants give imaginary phonons, among them one of 3i cm⁻¹ at q = (1, 1/17, 0) (in the Brillouin zone of C2/m), moving the atoms mostly along c, with 75% of its kinetic energy on Bi (47% on Bi3 and 17% on Bi1) and 25% on S, which may be the fit's error or a real instability.", "With the imaginary modes simply left out, phono3py gives 1.2 W/(m K) at 300 K, as a mean over directions, with principal values from 0.79 to 1.7. That is by relaxation times and tunnelling, and without four-phonon scattering. It may be far off, and counts as no value. In our test in DFT, five real crystals with modes of up to 110i cm⁻¹ came out at 0.3 to 1.9 times their measured conductivities.", "Its harmonic spectrum, by frozen waves, leaves it unsettled whether any mode is imaginary. The lowest came out at 4i cm⁻¹ at the zone-boundary point q = (1, 0, 0).", "The remaining notes are on the crystal's structure and ground state.", "The crystal lies 32 meV per atom above another structure of this formula, a measured one (COD 9003474) in space group Pnma."]}, "run_times": {"this_property": ["Drawing of randomly displaced supercells: 1 s on 4 vCPUs (Intel Xeon).", "r²SCAN+rVV10 single point, 96 runs: from 9 s (45 atoms, 2×2×2 k-mesh) to 60 s (75 atoms, 12 k-points) on 16 vCPUs (AMD EPYC), summing to 31 min.", "r²SCAN DFPT permittivity and Born charges with their ground state (15 atoms, 81 k-points, 384-point k-mesh for the density and further k-points of its own for the field's response): 2.5 min on 16 vCPUs (AMD EPYC).", "phono3py, harmonic phonons, after a fit of force constants to given forces (15 atoms, 510 q-points): 78 s on 16 vCPUs (AMD EPYC).", "phono3py, phonon Boltzmann transport by relaxation times with three-phonon scattering, after a fit of force constants to given forces (15 atoms, 510 q-points): 3.5 min on 16 vCPUs (AMD EPYC).", "Together these used 10 vCPU-hours."]}}